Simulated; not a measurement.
{"formula": "TaHTeSe", "space_group": "R3m", "property": "Bader charges", "method": {"name": "r²SCAN+rVV10, with Bader's analysis of the density", "program": "our DFT code", "known_error": "In our tests on over 100 crystals, our DFT code's and VASP's mean charges of an element differed by 0.01 e in the median, and by about 0.3 e at most, in perchlorates, where our DFT code's match a calculation with all the electrons."}, "notes": ["A Bader charge is not an oxidation state: in a salt it's usually smaller, and in an alloy it also counts how the atoms share the space.", "Our own script averages the atoms' charges, and gives any maximum of the density on a bond between two like atoms of a non-metal or metalloid to those atoms.", "The values leave out spin–orbit coupling.", "The remaining notes are on the crystal's structure and ground state.", "The gap in r²SCAN+rVV10 is typically 20 to 30% too narrow, by our tests.", "With spin–orbit coupling a gap in r²SCAN+rVV10 is usually too narrow, so it needn't be nearer the real one than the gap without."], "structure": {"cell": {"a": 3.508, "c": 21.13}, "sites": [["Ta", "3a", 0, 0, 0], ["H", "3a", 0, 0, 0.3374], ["Te", "3a", 0, 0, 0.7601], ["Se", "3a", 0, 0, 0.5865]], "relaxed_in": "r²SCAN+rVV10", "starting_structure": "a calculated one from the Alexandria database"}, "values": {"mean_charges_e": {"Ta": 1.69, "H": -0.49, "Te": -0.44, "Se": -0.75}, "mean_basin_volumes_Å3": {"Ta": 12.7, "H": 4.8, "Te": 30.6, "Se": 27.0}}, "ground_state": {"method": "r²SCAN+rVV10", "program": "our DFT code", "energy_above_hull_meV_per_atom": 8, "magnetic_order": "none"}, "run_times": {"this_property": ["Our DFT code, r²SCAN+rVV10 single point with Bader charges (4 atoms, 578 k-points): 13 s on 4 vCPUs (Intel Xeon)."]}}